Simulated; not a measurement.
{"fragment": "H", "formula": "H", "covered_by": "acac*, 2 in the cell, or 1.3 a nm²", "abbreviations": {"acac": "acetylacetonate, C5H7O2"}, "face": "Rh(111)", "about": "Part of a network of reactions for the thermal atomic layer deposition of Rh on itself. The slab was cut from the crystal at rev-vdW-DF2's lattice (a = 3.811 Å), and is 6.6 Å thick, with its lowest 50% of atoms held. In rev-vdW-DF2's tests of this slab with Cl, CO and an adatom, a finer k-mesh than the energies' moved an energy of adsorption by up to 0.01 eV (0.6%), a wider cell (where the site was the same) by 0.04 eV (2.1%), and more held layers by 0.06 eV (3.0%), where the percentages are of those energies' mean size. The clean slab has no moment in rev-vdW-DF2, but r²SCAN+rVV10 has a magnetic state that is 3 meV an atom lower, which isn't used.", "method": "Plane-wave PAW DFT in our DFT code. rev-vdW-DF2 made the structures and vibrations, from starts that learned potentials proposed, and r²SCAN+rVV10, optB88-vdW and RPBE are single points on those structures. optB88-vdW is close kin to rev-vdW-DF2, so their agreement shows little. RPBE has no dispersion, so it binds large fragments too weakly, to the slab and to each other. A star marks what is adsorbed. Energies are electronic, with no zero-point energy unless they say so. PET-MAD ran with D3 dispersion. The slab is Rh100, with its lowest 50 atoms held, in a cell of 1.57 nm² by 25 Å, with a dipole correction. Its k-mesh is 2×2 shifted for structures and 3×3 for energies, which are extrapolated from a Gaussian smearing of 0.2 eV. Each energy had a search for lower electronic states. rev-vdW-DF2's also tested for a magnet, and the other methods have spin only where it found one. In a bond or a structure the slab's atoms are marked (s) and the layer's (l), and z is from the slab's highest atom under the layer alone. Atoms count as bonded within 1.22 times the sum of their covalent radii plus 0.1 Å, and hollows of different stacking aren't told apart. Wavenumbers are with the slab held still, so by the reduced mass the stretch of a bond to one of its atoms is too low, by up to about half where that atom is much the lighter. The layer is held still too, so the stretch of a heavy atom's bond to one of its light atoms can be several times too low. The layer's copies are spectators, and whatever the equation names is added to them. Every structure has that same count, which stay whole on the slab but are arranged anew, and its energy is taken against the layer alone, as its own search arranged it, which needn't be the lowest way. What is added can squeeze the spectators into the rest of a small cell, which can cost more than on a wide face at this coverage. Only a metal atom that is added, bare or in a complex, may bond to spectators, and not if one of its ligands is their like. Any other bond to one counts as another species, and so as another step. Whether such a layer would form, or last at a process's temperature, isn't tested here.", "the_layer_alone_in_rev-vdW-DF2": {"copies_by_their_bonds": {"C to 1 Rh (×3); O to 1 Rh; O to 2 Rh": 2}}, "known_errors": ["Against 9 binding energies of H, O and small molecules on Ru, Rh and Ir, derived from measurements, the mean absolute error was 0.33 eV (29% of the mean size) in rev-vdW-DF2, 0.49 (43%) in r²SCAN+rVV10, 0.33 (29%) in optB88-vdW and 0.29 (25%) in RPBE. In rev-vdW-DF2, all of them were too strong. RPBE's error is mostly that of NH₃ and two alkanes, which it binds too weakly or not at all. In rev-vdW-DF2, 7 differences between them of over 0.2 eV (0.61 on average) were 25% off, and 100% had the right sign. So rev-vdW-DF2 missed our pass mark (0.2 eV and 25%, with differences under 50% off and 85% right in sign). Trends between faces are barely tested. No measured case had a halogen, a precursor or a large ligand, or was on Mo or a compound.", "That check is of clean faces. Among spectators only two values were checked, water's binding among O on Ru and CO's barrier to burning among O on Rh (with 0.44 of a layer, against the measured 0.5), and the mean absolute error was 0.18 eV (20% of the mean size) in rev-vdW-DF2, 0.33 (37%) in r²SCAN+rVV10, 0.18 (21%) in optB88-vdW and 0.27 (30%) in RPBE. These are too few for a pass.", "A lower arrangement may exist. A fragment that is no step's reactant has seldom had such a start.", "Of 161 random states and tops on covered faces, a search twice as long from another seed found one lower by over 0.1 eV for 29 (18%), by 1.12 eV at most, and only a higher one for 25. It found one for 1 of the 2 that had none.", "In 14 random cases with no spin in the narrower cells, VASP's r²SCAN+rVV10 gave the saddles' heights over their two ends within 0.008 eV of this program's on average (1.0% of their mean size), and 0.04 eV at worst."], "search": "The learned potential PET-MAD relaxed 56 starts, and then 32 changes to the lowest. Another learned potential relaxed the lowest again. DFT relaxed 4 of the proposed structures.", "reaction": "0.5 H2(g) → H*", "its_energy_eV": {"covered": {"rev-vdW-DF2": -0.51, "r²SCAN+rVV10": -0.62, "optB88-vdW": -0.45, "RPBE": -0.35, "range": "0.27 eV, 56% of their mean size (0.17 eV without RPBE)", "signs": "agree"}, "clean": {"rev-vdW-DF2": -0.52, "r²SCAN+rVV10": -0.64, "optB88-vdW": -0.46, "RPBE": -0.37}}, "rise_from_the_clean_face_eV": {"rev-vdW-DF2": 0.01, "r²SCAN+rVV10": 0.01, "optB88-vdW": 0.01, "RPBE": 0.02, "range": "0.01 eV, of values near zero (0.00 eV without RPBE)", "signs": "too near zero to tell"}, "in_rev-vdW-DF2": {"bonded": "H to 3 Rh", "bonded_on_the_clean_face": "H to 3 Rh", "bonds_to_the_slab_Å": {"H1–Rh(s)": [1.85, 1.86, 1.86]}, "bader_charge_e": -0.17, "work_function_eV": {"the_layer_alone": 4.63, "with_it": 4.63}, "wavenumbers_cm-1": "724 744 1086", "to_the_nearest_spectators_Å": ["H1–H(l) 3.33", "H1–O(l) 4.62"], "structure_Å": "H1 0.00 0.00 0.81; Rh(s) 0.00 -1.58 -0.17; Rh(s) -1.35 0.82 -0.17; Rh(s) 1.37 0.80 -0.17; H(l) 2.54 0.45 2.92; O(l) -4.16 -1.86 1.54"}, "notes": ["Some of the clean face's values are from a cell of another width."], "run_times": ["a search for a fragment's layers with the learned potential PET-MAD (226 atoms): 5,466 s on 16 vCPUs (AMD EPYC).", "anneals by molecular dynamics, and relaxations with a learned potential, and not DFT (128 atoms): 128 s on one shared H100.", "relaxations with a learned potential, and not DFT, 2 runs (128 to 129 atoms): 2 s each on one shared H100.", "rev-vdW-DF2 relaxation of a slab in our DFT code, 8 runs (128 to 129 atoms): 183 to 501 s each on 16 vCPUs (AMD EPYC, Intel Xeon).", "rev-vdW-DF2 single point on a slab in our DFT code, with a search for lower electronic states, 4 runs (128 to 129 atoms): 55 to 2,834 s each on 16 vCPUs (AMD EPYC, Intel Xeon).", "a search for a fragment's poses with the learned potential PET-MAD (101 atoms): 57 s on 16 vCPUs (AMD EPYC).", "a search for a fragment's poses among spectators with the learned potential PET-MAD (129 atoms): 298 s on 16 vCPUs (AMD EPYC).", "r²SCAN+rVV10 single point on a slab in our DFT code, with a search for lower electronic states, 2 runs (128 to 129 atoms): 383 to 434 s each on 16 vCPUs (AMD EPYC).", "optB88-vdW single point on a slab in our DFT code, with a search for lower electronic states, 2 runs (128 to 129 atoms): 114 to 176 s each on 16 vCPUs (AMD EPYC, Intel Xeon).", "RPBE single point on a slab in our DFT code, with a search for lower electronic states, 2 runs (128 to 129 atoms): 96 to 110 s each on 16 vCPUs (AMD EPYC).", "rev-vdW-DF2 force constants of an adsorbate by finite differences in our DFT code (129 atoms): 276 s on 16 vCPUs (Intel Xeon)."]}